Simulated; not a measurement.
{"title": "A matched pair for the selective deposition of Mo: MoCl₅, with BuPO₃H₂ as the inhibitor, on oxidised TiN and on SiO₂", "precursor": "MoCl₅ [molybdenum pentachloride]", "inhibitor": "BuPO₃H₂ [butylphosphonic acid]", "co-reactant": "H₂ [hydrogen]", "series": ["Selective deposition: MoCl₅ [molybdenum pentachloride], after BuPO₃H₂ [butylphosphonic acid], on two surfaces. The first is each member in turn, and the second is amorphous SiO₂ with 4.1 OH per nm²", "Selective deposition: MoCl₅ [molybdenum pentachloride], after each inhibitor, on two surfaces. The first is TiN(111), with a full layer of O in the places of the next N, and H on one O in three, and the second is amorphous SiO₂ with 4.1 OH per nm²"], "method": "Plane-wave PAW DFT, on periodic slabs. Learned potentials quenched any glass and proposed the poses and paths, and r²SCAN+rVV10 refined the lowest, so it gives the structures, bond lengths and charges. The other functionals' energies are single points on those structures, with hybrids only where the slab has a gap. A lower pose or path may exist, and only a few sorts of first reaction were searched. On a layer those were up to three sorts at what is left of the surface, and one attack on the inhibitor.", "known_errors": "Such calculations failed our test of whether they predict a measured selectivity. A kinetic rule, which we fixed beforehand, turned their energies into a call of growth on one surface, on the other, or with no selectivity. It was right for 22 of 50 published cases (44%), where always saying “no selectivity” is right for 25. Of the 25 selective cases it got 6 and had 3 backwards, and it called 9 of the other 25 selective. Where all the functionals agreed it was right for 19 of 38. On 24 further cases it got 11, as does that same guess. This tests the slabs, the energies and that rule together, and says nothing of any one energy's accuracy. The simpler comparisons of rates that are given here weren't tested themselves, and neither they nor the methods' agreement should be read as a forecast of whether or where a film grows. Each surface is one small, ideal patch, which is taken to stay as it is. A rate is that of the most reactive site that was found, however scarce, so a face with few such sites can seem as reactive as one with many. Steps, grain boundaries, dirt, later reactions, the precursor's decomposition in the gas and the growth of nuclei are left out, so a ratio of first steps' rates isn't a film's selectivity. This method's transition states missed our check against measurements: r²SCAN+rVV10 put 18 of 19, mostly of small molecules on silicon and metals, lower against the gas than experiments do, and was off by 0.38 eV on average (76% of their mean size, or 3.7 decades in a rate at 250 °C), and rev-vdW-DF2 by 0.30 eV (59%). A second check judged r²SCAN+rVV10's mean errors by pass marks that we fixed beforehand. Its measurements are mostly of small molecules, and its desorptions mostly of weakly bound ones, near 200 K. The 55 free-energy barriers to desorption from metals were 22% off, mostly too high, which passes, but is no better than guessing one value for all (rev-vdW-DF2 was 30% off, mostly too low, and misses). Without Au and Ag r²SCAN+rVV10's error is 32%, which would miss. The 31 on bare oxides and graphite were 18% off, which passes (rev-vdW-DF2 was 29% off, and misses). The 20 prefactors of desorption were 1.5 decades off, mostly too high, which only just passes, but is no better than guessing one value for all. The 16 free-energy barriers to a first reaction on metals were 26% off, mostly too low, which misses (rev-vdW-DF2 was 26% off, mostly too low, and misses). The 14 free-energy barriers to a layer's decomposition on metals were 51% off, mostly too high, which misses, and is no better than guessing one value for all (rev-vdW-DF2 was 50% off, and misses). The worst was four times too high, in a perfect layer that left its fragments no free site, and 3 more layers gave no value. The 10 chances that a precursor reacts at a collision were 4.2 decades off, too high in 8, which misses, and is no better than guessing one value for all (rev-vdW-DF2 was 4.0 decades off, too high in 8, and misses). About half of those references are our estimates from the dose that saturates a face, whereas the calculation is for its best site. The 12 chances that H₂ or CH₄ reacts at a collision with a metal were 1.6 decades off, too high in 12, which passes (rev-vdW-DF2 was 1.0 decades off, too high in 10, and passes). The 43 full layers' densities were 27% off, which misses. On metals the outcome was right for 42 of 43 molecules that react on heating, and 18 of 27 that leave whole, which misses. Another 5 of its slowest cases hadn't ended. No rate was checked for a precursor of Mo, Ru or Hf, on a native oxide, or for any precursor on a layer. Our oxidised TiN ends in a closed, ordered layer, in which each O is bonded to three Ti, with no terminal OH or open Ti. In r²SCAN+rVV10 at 250 °C, eight inhibitors reacted 3 to 26 decades more slowly on it than on our amorphous TiO₂, so a real, disordered oxide on TiN may be far more reactive. The SiO₂ slab isn't in its lowest form. The values here count from the slab as it was prepared, unless they say otherwise.", "definitions": "Energies are electronic ones, in eV, with no zero-point term. A binding energy, a top and a reaction energy count from the surface and the molecule apart, and are negative where they lie lower. A reaction's top is its highest saddle, or what stands in for one, and its products may lie higher still. Its barrier is that top above the whole molecule's bound state, as it's given. No barrier was searched between that state and the gas or a path's start, so the desorption barrier is taken as the binding's size. A reaction's values are those of the site where its path was followed, and its product may lie lower at another. A table of the fastest reaction's rates takes each method's own fastest at each temperature. But on a layer each reaction's way in from the gas was followed too, and gives the top where it's the harder step. A layer's loss counts from the intact layer, with any co-reactant apart. It's that of one of the better-held molecules, so a weaker one may go sooner, and the last ones later. A method that has no value for it is given r²SCAN+rVV10's in the fates. Those and the uptakes are a freshly dosed layer's, before any co-reactant. A star marks what is bound to the surface, and ·H a molecule or ligand that has taken up a hydrogen.", "rates": {"about": "Rates are by transition-state theory, from each named method's energies on r²SCAN+rVV10's structures, with a value for each temperature. The spread is the range of the methods' logarithms. rev-vdW-DF2 and optB88-vdW are close kin, so their agreement shows little. Gases are ideal, with their translation, rigid rotation, symmetry number and spin. Calculated vibrations are r²SCAN+rVV10's harmonic ones, of the whole molecule and of the surface's light atoms that it engages. A small imaginary one counts as real, and any under 50 cm⁻¹ is raised to that. Vibrations from the clean face are r²SCAN+rVV10's harmonic ones for the same sort of state without the inhibitor, so they leave out any entropy that crowding takes. Estimated vibrations come from a rule of ours, which turns a gas's rigid motions into soft vibrations and is fitted to calculated ones, so their prefactors are only typical ones. On 919 calculated states, most of them outside that fit, it misses the free energy's thermal part by 12% on average (about 13-fold in a rate at 280 °C), and by far more with bulky ligands, so it's shifted to match a like calculated state where there is one. Every site is taken to cover 0.2 nm², to match the calculated one, to ignore its neighbours and to trap each molecule that strikes it while it's empty. Desorption follows from that by detailed balance. “At once” marks a constant over kT/h, about 10¹³ s⁻¹, where this theory fails and no spread is given. A reaction's rate is how fast an unreacted site is converted for good, if that were its only reaction. A product can fall back until its by-product leaves, or until a further step uses it up, which is assumed to take a second. Only the time that a site spends unreacted is counted, so a rate can exceed that step's. A layer's group that leaves as a molecule counts as lost only once it's in the gas. The rate includes the wait for a molecule, so it can't exceed the collisions, and methods that all reach that limit may still differ on the barrier. Tunnelling, other conformers and a weakly bound molecule's free gliding are left out, so the spread isn't the whole error. These are single steps on an ideal face, and not rates of growth.", "celsius": [250, 400, 550], "pressures_Pa": {"precursor": 10, "inhibitor": 100, "co-reactant": 100}}, "surfaces": {"oxidised TiN": {"is": "TiN(111), with a full layer of O in the places of the next N, and H on one O in three", "note": "The full, ordered layer is an idealised ending.", "work_function_eV": {"r²SCAN+rVV10": 3.53}}, "SiO₂": {"is": "amorphous SiO₂ with 4.1 OH per nm²", "note": "This is one patch of 1.5 nm² of one glass, whose sites differ from each other and from other patches'. It has strained small rings, and hollows about 5 Å deep.", "slab's_band_edges_from_the_vacuum_eV": {"r²SCAN+rVV10": {"highest_filled": -8.15, "lowest_empty": -1.93}, "HSE06-D3(BJ)": {"highest_filled": -9.09, "lowest_empty": -1.75}}}}, "precursor_on_the_clean_surfaces": {"SiO₂": {"cell": "1.45 nm², 101 atoms before the gas, 1×1 k-points and 540 eV", "whole_molecule": {"held_by": "1 bond between its Mo and the face's O and 1 hydrogen bond between its Cl and the face's H", "shortest_distances_Å": {"its Mo to the face's O": 2.28, "its Cl to the face's H": 2.11}, "bader_charge_of_the_bound_molecule_e": -0.04, "binding_energy_eV": {"r²SCAN+rVV10": -1.08, "rev-vdW-DF2": -0.9, "optB88-vdW": -1.18, "HSE06-D3(BJ)": -1.15, "spread": "0.28 eV (26%)"}, "vibrations": "calculated", "desorption": {"log10_prefactor_per_second_at_400_C": 17.6, "log10_rate_constant_per_second": {"r²SCAN+rVV10": [8.3, 10.4, 11.7], "rev-vdW-DF2": [10.0, 11.7, 12.8], "optB88-vdW": [7.4, 9.7, 11.1], "HSE06-D3(BJ)": [7.6, 9.9, 11.3], "spread": [2.6, 2.0, 1.7]}}}, "fastest_reaction_by_r²SCAN+rVV10_at_400_C": {"equation": "O–H* + MoCl₅ → O–MoCl₄* + HCl", "doubts": ["Some of these results are doubtful; see the notes after them."], "sort": "exchange of its Cl with the face's O–H", "lengths_at_its_top_Å": {"O–H, parting": 1.83, "H–Cl, forming": 1.31, "Mo–O, forming": 1.96}, "top_eV": {"r²SCAN+rVV10": -0.41, "rev-vdW-DF2": -0.31, "optB88-vdW": -0.62, "HSE06-D3(BJ)": -0.51, "spread": "0.31 eV (76%)"}, "reaction_energy_with_the_by_product_in_the_gas_eV": {"r²SCAN+rVV10": -0.2, "rev-vdW-DF2": -0.15, "optB88-vdW": -0.4, "HSE06-D3(BJ)": -0.35, "spread": "0.25 eV (125%)"}, "the_same_with_the_product_settled_to_a_lower_form_which_the_rates_do_not_use_eV": {"r²SCAN+rVV10": -0.67, "rev-vdW-DF2": -0.5, "optB88-vdW": -0.65, "HSE06-D3(BJ)": -0.72, "spread": "0.22 eV (33%)"}, "desorption_barrier_of_the_by_product_eV": {"r²SCAN+rVV10": 0.34, "rev-vdW-DF2": 0.31, "optB88-vdW": 0.4, "HSE06-D3(BJ)": 0.37, "spread": "0.09 eV (26%)"}, "vibrations": "calculated", "log10_prefactor_per_second_at_400_C": 13.3, "notes_on_the_results": {"doubts": ["Another proposed path, which might be lower, came to nothing in DFT."]}}, "log10_rate_of_the_fastest_reaction_per_site_per_second": {"r²SCAN+rVV10": [3.1, 2.3, 1.8], "rev-vdW-DF2": [2.2, 1.6, 1.2], "optB88-vdW": [4.1, 3.1], "HSE06-D3(BJ)": [3.8, 3.0, 2.4]}, "other_reactions": [{"equation": "MoCl₅ → MoCl₄* + Cl*", "no_result": "DFT followed it, but its top, its product or its rate was unsound, so its values are left out. As calculated it wasn't clearly faster than those that are given, though it might be."}]}}, "inhibitor_on_the_clean_surfaces": {"oxidised TiN": {"cell": "0.93 nm², 112 atoms before the gas, 3×3 k-points and 540 eV", "whole_molecule": {"held_by": "1 hydrogen bond between its O and the face's H and 2 hydrogen bonds between its H and the face's O", "shortest_distances_Å": {"its O to the face's H": 1.42, "its H to the face's O": 1.58}, "its_most_stretched_bond": "O–H, by 5%", "bader_charge_of_the_bound_molecule_e": -0.02, "binding_energy_eV": {"r²SCAN+rVV10": -1.62, "rev-vdW-DF2": -1.5, "optB88-vdW": -1.61, "spread": "0.12 eV (7%)"}, "vibrations": "calculated", "desorption": {"log10_prefactor_per_second_at_400_C": 19.6, "log10_rate_constant_per_second": {"r²SCAN+rVV10": [4.3, 7.7, 9.9], "rev-vdW-DF2": [5.4, 8.6, 10.6], "optB88-vdW": [4.4, 7.8, 9.9], "spread": [1.1, 0.9, 0.7]}}}, "fastest_reaction_by_r²SCAN+rVV10_at_400_C": {"equation": "OH* + BuPO₃H₂ → O₂P(OH)Bu* + H₂O", "doubts": ["Some of these results are doubtful; see the notes after them."], "sort": "condensation of its O–H with the face's O–H group", "lengths_at_its_top_Å": {"O–H, parting": 1.47, "H–O, forming": 1.05, "Ti–O, forming": 1.98}, "barrier_eV": {"r²SCAN+rVV10": 2.41, "rev-vdW-DF2": 2.46, "optB88-vdW": 2.38, "spread": "0.08 eV (3%)"}, "top_eV": {"r²SCAN+rVV10": 0.79, "optB88-vdW": 0.77}, "reaction_energy_with_the_by_product_in_the_gas_eV": {"r²SCAN+rVV10": -0.47, "rev-vdW-DF2": -0.42, "optB88-vdW": -0.61, "spread": "0.19 eV (40%)"}, "vibrations": "calculated and estimated", "notes_on_the_results": {"doubts": ["A constrained structure stands in for its transition state, so its rate is rough."]}}, "log10_rate_of_the_fastest_reaction_per_site_per_second": {"rev-vdW-DF2": [-13.3, -10.9, -9.5], "optB88-vdW": [-12.2, -9.5, -8.3]}}, "SiO₂": {"cell": "1.45 nm², 101 atoms before the gas, 1×1 k-points and 540 eV", "whole_molecule": {"held_by": "2 hydrogen bonds between its O and the face's H and 2 hydrogen bonds between its H and the face's O", "shortest_distances_Å": {"its O to the face's H": 1.61, "its H to the face's O": 1.77}, "bader_charge_of_the_bound_molecule_e": 0.02, "binding_energy_eV": {"r²SCAN+rVV10": -1.62, "rev-vdW-DF2": -1.52, "optB88-vdW": -1.73, "HSE06-D3(BJ)": -1.7, "ωB97M-V": -1.57, "spread": "0.21 eV (13%)"}, "vibrations": "calculated", "desorption": {"log10_prefactor_per_second_at_400_C": 20.5, "log10_rate_constant_per_second": {"r²SCAN+rVV10": [5.8, 9.1, 11.2], "rev-vdW-DF2": [6.8, 9.9, 11.8], "optB88-vdW": [4.8, 8.3, 10.5], "HSE06-D3(BJ)": [5.0, 10.7], "ωB97M-V": [6.3, 9.5, 11.5]}}}, "fastest_reaction_by_r²SCAN+rVV10_at_400_C": {"equation": "OH* + BuPO₃H₂ → O₂P(OH)Bu* + H₂O", "sort": "condensation of its O–H with the face's O–H group", "lengths_at_its_top_Å": {"O–H, parting": 1.57, "Si–O, parting": 2.0, "H–O, forming": 1.0, "Si–O, forming": 1.71}, "barrier_eV": {"r²SCAN+rVV10": 0.97, "rev-vdW-DF2": 1.0, "optB88-vdW": 1.03, "HSE06-D3(BJ)": 1.06}, "top_eV": {"r²SCAN+rVV10": -0.66, "rev-vdW-DF2": -0.52, "optB88-vdW": -0.7, "HSE06-D3(BJ)": -0.65, "ωB97M-V": -0.61, "spread": "0.18 eV (27%)"}, "reaction_energy_with_the_by_product_in_the_gas_eV": {"r²SCAN+rVV10": -0.85, "rev-vdW-DF2": -0.8, "HSE06-D3(BJ)": -0.97, "ωB97M-V": -0.88}, "the_same_with_the_product_settled_to_a_lower_form_which_the_rates_do_not_use_eV": {"r²SCAN+rVV10": -1.06, "rev-vdW-DF2": -1.01, "optB88-vdW": -1.19, "HSE06-D3(BJ)": -1.18, "ωB97M-V": -1.04, "spread": "0.18 eV (17%)"}, "desorption_barrier_of_the_by_product_eV": {"r²SCAN+rVV10": 0.46, "rev-vdW-DF2": 0.36, "optB88-vdW": 0.41, "HSE06-D3(BJ)": 0.38, "ωB97M-V": 0.41, "spread": "0.10 eV (22%)"}, "vibrations": "calculated", "log10_prefactor_per_second_at_400_C": 12.1}, "log10_rate_of_the_fastest_reaction_per_site_per_second": {"r²SCAN+rVV10": [2.1, 0.9, 0.2], "rev-vdW-DF2": [0.9, -0.1, -0.7], "optB88-vdW": [2.0, 1.3, 0.5], "HSE06-D3(BJ)": [1.7, 0.9, 0.1], "ωB97M-V": [1.7, 0.6, -0.1], "spread": [1.2, 1.4, 1.2]}, "other_reactions": [{"equation": "BuPO₃H₂ → O₂P(OH)Bu* + H*, by O–H scission, opening one of the face's Si–O bonds", "doubts": ["Some of these results are doubtful; see the notes after them."], "r²SCAN+rVV10": {"reaction_energy_eV": -1.45}, "notes_on_the_results": {"doubts": ["At 400 °C its product mostly falls back.", "Its top has no imaginary vibration among the atoms that were moved, so it's very flat, or needs more of the face to move.", "Its reaction energy is that of a lower form of the product, to which no way was calculated."]}}]}}, "inhibitor_layers": {"oxidised TiN": {"form": "a layer of whole BuPO₃H₂ molecules (BuPO₃H₂ → BuPO₃H₂*)", "molecules_in_the_cell": 8, "molecules_per_nm2": 4.9, "height_Å": 8.9, "hydrogen_bonds": {"the face's O–H to its O": {"for_each_molecule": 0.6, "mean_Å": 1.66}, "its O–H to the face's O": {"for_each_molecule": 1.4, "mean_Å": 1.51}}, "share_of_the_face_hidden_from_above": 1.0, "widest_opening_from_above_Å": 0.2, "widest_opening_with_one_missing_Å": 1.3, "face's_protons_left_in_the_cell": {"O–H": 5}, "energy_of_adding_the_first_eV": {"r²SCAN+rVV10": -1.58, "rev-vdW-DF2": -1.44, "optB88-vdW": -1.64, "spread": "0.20 eV (13%)"}}, "SiO₂": {"form": "a layer of PC₄H₁₀O₃ from BuPO₃H₂, held by O–Si bonds, in place of some of the face's OH (BuPO₃H₂ + OH* → PC₄H₁₀O₃* + H₂O)", "molecules_in_the_cell": 5, "molecules_per_nm2": 3.4, "height_Å": 6.0, "bonds_to_the_face": {"O–Si": {"for_each_molecule": 1.0, "mean_Å": 1.62}}, "hydrogen_bonds": {"the face's O–H to its O": {"for_each_molecule": 0.2, "mean_Å": 1.59}, "its O–H to the face's O": {"for_each_molecule": 0.2, "mean_Å": 1.89}}, "share_of_the_face_hidden_from_above": 0.88, "widest_opening_from_above_Å": 2.2, "widest_opening_with_one_missing_Å": 2.9, "face's_protons_left_in_the_cell": {"O–H": 1}, "energy_of_adding_the_first_eV": {"r²SCAN+rVV10": -1.03, "rev-vdW-DF2": -1.0, "optB88-vdW": -1.17, "HSE06-D3(BJ)": -1.16, "ωB97M-V": -1.01, "spread": "0.17 eV (17%)"}, "loss_by_heat": {"equation": "C₄H₁₀O₃P* + H* → BuPO₃H₂", "doubts": ["Some of these results are doubtful; see the notes after them."], "note": "In r²SCAN+rVV10 its top is crossed far faster than this, and the rate is set by the escape of what leaves.", "reaction_energy_with_the_by_product_in_the_gas_eV": {"r²SCAN+rVV10": 3.76, "rev-vdW-DF2": 3.46, "optB88-vdW": 3.73, "HSE06-D3(BJ)": 3.72, "ωB97M-V": 3.72, "spread": "0.30 eV (8%)"}, "vibrations": "calculated", "notes_on_the_results": {"doubts": ["The layer is crowded, in that its weakest molecule gains 0.4 eV less than a lone one in r²SCAN+rVV10. Any one molecule's loss can relieve that, so a fast loss may only thin the layer.", "At the end of the path of C₄H₁₀O₃P* + H* → BuPO₃H₂, what should leave has given a proton away, and is still bonded to the face's Si. So that state isn't the equation's products, and no energy is given for those on the surface."]}}, "loss_by_H₂": {"equation": "C₄H₁₀O₃P* + H₂ → BuPO₃H₂ + H*", "doubts": ["Some of these results are doubtful; see the notes after them."], "vibrations": "calculated", "notes_on_the_results": {"doubts": ["The layer is crowded, in that its weakest molecule gains 0.4 eV less than a lone one in r²SCAN+rVV10. Any one molecule's loss can relieve that, so a fast loss may only thin the layer."]}}}}, "precursor_on_a_full_layer": {"oxidised TiN": "It wasn't calculated, since this layer isn't shown to stay at any of these temperatures, by any of the methods.", "SiO₂": {"cell": "1.45 nm², with 181 atoms in the slab and its layer, 1×1 k-points and a cutoff of 540 eV", "doubts": ["Some of these results are doubtful; see the notes after them."], "not_searched": ["The clean face's reaction MoCl₅ → MoCl₄* + Cl* wasn't searched here."], "whole_molecule": {"held_by": "no bond or hydrogen bond, going by distances", "shortest_distances_Å": {"its Mo to an inhibitor's O": 3.42}, "height_of_its_Mo_above_the_undisturbed_layer's_highest_heavy_atom_Å": -1.8, "bader_charge_of_the_bound_molecule_e": 0.01, "binding_energy_eV": {"r²SCAN+rVV10": -0.8, "rev-vdW-DF2": -0.63, "optB88-vdW": -0.97, "HSE06-D3(BJ)": -0.9, "spread": "0.34 eV (42%)"}, "vibrations": "estimated", "desorption": {"log10_prefactor_per_second_at_400_C": 16.5, "log10_rate_constant_per_second": {"r²SCAN+rVV10": [11.3, 13.2], "rev-vdW-DF2": [12.9, "at once", "at once"], "optB88-vdW": [9.7, 11.2, 12.2], "HSE06-D3(BJ)": [10.3, 11.7, 12.6]}}}, "fastest_reaction_by_r²SCAN+rVV10_at_400_C": {"equation": "[C₄H₉O₃P]H* + MoCl₅ → [C₄H₉O₃P]MoCl₄* + HCl, where the inhibitor's group is in square brackets", "doubts": ["Some of these results are doubtful; see the notes after them."], "sort": "an attack at the inhibitor's own O–H", "lengths_at_its_top_Å": {"O–H, parting": 1.31, "H–Cl, forming": 1.49, "Mo–O, forming": 2.1}, "barrier_eV": {"r²SCAN+rVV10": 0.82, "rev-vdW-DF2": 0.76, "optB88-vdW": 0.76, "HSE06-D3(BJ)": 0.88, "spread": "0.12 eV (15%)"}, "top_eV": {"r²SCAN+rVV10": 0.02, "rev-vdW-DF2": 0.13, "optB88-vdW": -0.21, "HSE06-D3(BJ)": -0.02, "spread": "0.34 eV"}, "reaction_energy_with_the_by_product_in_the_gas_eV": {"r²SCAN+rVV10": 0.03, "rev-vdW-DF2": 0.1, "optB88-vdW": -0.19, "HSE06-D3(BJ)": -0.1, "spread": "0.29 eV"}, "desorption_barrier_of_the_by_product_eV": {"r²SCAN+rVV10": 0.67, "rev-vdW-DF2": 0.6, "optB88-vdW": 0.7, "HSE06-D3(BJ)": 0.67, "spread": "0.10 eV (15%)"}, "vibrations": "calculated and estimated", "log10_prefactor_per_second_at_400_C": 12.2, "notes_on_the_results": {"doubts": ["Its saddle wasn't followed down to the reactants and the products.", "Its product's acid group has another O that could also bond to the Mo. That chelate wasn't searched for, and may be lower."]}}, "log10_rate_of_the_fastest_reaction_per_site_per_second": {"r²SCAN+rVV10": [-0.5, -0.5, -0.5], "rev-vdW-DF2": [-1.5, -1.3, -1.1], "optB88-vdW": [1.8, 1.3, 1.0], "HSE06-D3(BJ)": [-0.1, -0.2, -0.2], "spread": [3.3, 2.6, 2.1]}, "notes_on_the_results": {"doubts": ["D3's coefficients for Mo switch near these structures, by a step of about 0.10 eV for each such atom, so HSE06-D3(BJ)'s values are less sure."]}}}, "precursor_on_a_layer_with_one_molecule_missing": {"oxidised TiN": "It wasn't calculated, since this layer isn't shown to stay at any of these temperatures, by any of the methods.", "SiO₂": {"cell": "1.45 nm², with 165 atoms in the slab and its layer, 1×1 k-points and a cutoff of 540 eV", "not_searched": ["The clean face's reaction MoCl₅ → MoCl₄* + Cl* wasn't searched here."], "whole_molecule": {"held_by": "bonding of its Mo to an inhibitor's O and hydrogen bonding of its Cl to the face's H", "shortest_distances_Å": {"its Cl to the face's H": 2.18, "its Mo to an inhibitor's O": 2.05}, "height_of_its_Mo_above_the_undisturbed_layer's_highest_heavy_atom_Å": -3.0, "bader_charge_of_the_bound_molecule_e": -0.15, "binding_energy_eV": {"r²SCAN+rVV10": -1.66, "rev-vdW-DF2": -1.53, "optB88-vdW": -1.87, "HSE06-D3(BJ)": -1.83, "spread": "0.34 eV (20%)"}, "vibrations": "estimated", "desorption": {"log10_prefactor_per_second_at_400_C": 17.6, "log10_rate_constant_per_second": {"r²SCAN+rVV10": [2.2, 5.6, 7.8], "rev-vdW-DF2": [3.4, 6.6, 8.6], "optB88-vdW": [0.1, 4.0, 6.5], "HSE06-D3(BJ)": [0.5, 4.3, 6.7], "spread": [3.3, 2.6, 2.1]}}}, "fastest_reaction_by_r²SCAN+rVV10_at_400_C": {"equation": "[C₄H₉O₃P]H* + MoCl₅ → [C₄H₉O₃P]MoCl₄* + HCl, where the inhibitor's group is in square brackets", "doubts": ["Some of these results are doubtful; see the notes after them."], "sort": "an attack at the inhibitor's own O–H, with the precursor bonding to that group's free O", "reaction_energy_with_the_by_product_in_the_gas_eV": {"r²SCAN+rVV10": 0.0, "rev-vdW-DF2": 0.0, "optB88-vdW": -0.33, "HSE06-D3(BJ)": -0.2, "spread": "0.33 eV"}, "vibrations": "estimated", "notes_on_the_results": {"doubts": ["Its energy rises all the way to its products, with no transition state.", "Its product's acid group has another O that could also bond to the Mo. That chelate wasn't searched for, and may be lower.", "In the learned potential its products didn't keep the equation's bonds while they lay together on the surface, so only their energy apart is given."]}}, "log10_rate_of_the_fastest_reaction_per_site_per_second": {"r²SCAN+rVV10": [1.3, 3.1, 3.0], "rev-vdW-DF2": [2.5, 3.1, 3.0], "optB88-vdW": [2.4, 4.1, 4.0], "HSE06-D3(BJ)": [1.5, 3.9, 3.8], "spread": [1.2, 1.0, 1.0]}}}, "comparison": {"about": "These are calculated steps on ideal slabs, and no forecast of whether or where a film grows, even where the methods agree. A rule that we built on such steps called 22 of 50 published cases of selective deposition rightly (44%), where always saying “no selectivity” gets 25. What follows comes from the same states as the rates above. The precursor's uptake is how often an empty site gains it for at least a second. Where the bound molecule stays that long, every collision is assumed to count, less any that a calculated saddle before that state turns back. Otherwise it's the collisions times the chance of its likeliest reaction that leaves its central atom there. It has a range where a product can fall back or carry that atom off, or where the whole molecule, if it ignored its neighbours, would fill most sites but leaves within a second, as the further step that uses that state up takes a second or no time. Where r²SCAN+rVV10 has a by-product leave within that second, its calculated exit is the further step, and gives no range. By our own criterion the inhibitor stays where a lone molecule takes the layer's form within 100 s at 100 Pa, and then can't return to the gas within a second. A form that loses an H to a metal, or an acidic one to a bare metallic nitride's N or a metal's adsorbed O (whose hop to the metal is assumed), stays instead unless it's over 0.2 eV uphill in free energy, with that H adsorbed or gone as H₂ at 0.1 Pa, and always where we lack the H's energy. The layer is then taken to be complete, unless heat removes one of its molecules, or takes one over the top of a scission on a metal (other than a β hydrogen's), within a second, which may only thin it, and the precursor then has no rate. Nor has it where a form that wouldn't last crosses such a top, or loses one of two fragments other than H, sooner than it returns to the gas. Otherwise, where no form stays the surface is taken to be clean, though a few molecules may still break there, and where only another form does, whose layer wasn't calculated, the precursor has no rate. A layer is full by our own cut-off on what a further molecule gains, and a missing molecule's site is as it was before the inhibitor came. Further bonds, cross-links and reactions of a molecule's leftover ligands are left out, and only a few sorts of loss were searched. A form that has given off a by-product is assumed not to return, though on a hydroxylated oxide it might, by taking a neighbouring OH's proton.", "the_inhibitor's_fate": {"oxidised TiN": {"r²SCAN+rVV10": ["reacts too slowly to stay", "reacts too slowly to stay", "reacts too slowly to stay"], "rev-vdW-DF2": ["reacts too slowly to stay", "reacts too slowly to stay", "reacts too slowly to stay"], "optB88-vdW": ["reacts too slowly to stay", "reacts too slowly to stay", "reacts too slowly to stay"]}, "SiO₂": {"r²SCAN+rVV10": ["stays", "stays", "stays"], "rev-vdW-DF2": ["stays", "stays", "stays"], "optB88-vdW": ["stays", "stays", "stays"], "HSE06-D3(BJ)": ["stays", "stays", "stays"], "ωB97M-V": ["stays", "stays", "stays"]}}, "log10_of_the_precursor's_uptake_on_oxidised TiN_over_that_on_SiO₂": {"without the inhibitor": {"r²SCAN+rVV10": [1.0, 1.8, 2.2], "rev-vdW-DF2": [2.0, 2.5, 2.8], "optB88-vdW": [0.0, 0.4, 1.0], "spread": [2.0, 2.1, 1.8]}}, "at_400_C": {"the inhibitor": "By r²SCAN+rVV10, on oxidised TiN the inhibitor reacts too slowly to stay, and on SiO₂ it stays. On oxidised TiN that is the result of our closed, ordered layer of O, and a disordered oxide may well take the inhibitor up.", "without the inhibitor": "By r²SCAN+rVV10, on oxidised TiN the precursor is taken up by reacting (O–H* + MoCl₅ → O–MoCl₄* + HCl), at about 10^4 s⁻¹. On SiO₂ the precursor is taken up by reacting (O–H* + MoCl₅ → O–MoCl₄* + HCl), at about 10^2 s⁻¹. On SiO₂ that reaction may have an easier way than the one that is given, so the rate may be too low. Its calculated uptake is at least tenfold faster on oxidised TiN by r²SCAN+rVV10 and rev-vdW-DF2, but within tenfold on the two by optB88-vdW. It's over 1 s⁻¹ on both by all 3 methods."}}, "run_times": {"about": "Measured hours of all the calculations that this pair draws on, most of which other records share. A card is a GPU.", "programs": ["dft", "dft", "PET-MAD-S 1.6.0", "dft-python", "simple-dftd3 1.7"], "r²SCAN+rVV10": {"core_hours": 1947.01}, "rev-vdW-DF2": {"core_hours": 173.74}, "optB88-vdW": {"core_hours": 180.97}, "HSE06-D3(BJ)": {"core_hours": 3.9, "card_hours": 0.3}, "ωB97M-V": {"core_hours": 3.34, "card_hours": 0.28}, "searches, and other runs": {"core_hours": 828.94, "card_hours": 0.23}}}